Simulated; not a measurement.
{"material": "amorphous Zr₆₂Hf₃₈ oxide", "family": "amorphous high-κ oxides", "design": {"base": "Hf", "second": "Zr", "second_percent": 62, "third": null, "third_percent": 0, "fourth": null, "fourth_percent": 0, "nitrogen": 0}, "nominal_atomic_percent": {"Hf": 12.67, "O": 66.67, "Zr": 20.67}, "method": "One cell of this glass, which learned potentials quenched from the melt and DFT then relaxed. One cell's values scatter about the glass's. Springs kept the hot anions from pairing. So fast a quench leaves more disorder than a real glass has, and the composition may really crystallise or unmix. VASP then calculated the cells in r²SCAN+rVV10 at one k-point, without spin. A cell counts as relaxed if no force is over 0.15 eV/Å. A learned potential proposes how the ions follow a strain or a field, and directions in which it slides are pinned. That can leave one cell's modulus a fifth too high. The moduli are Voigt's averages, an upper bound. Neighbours are counted within 1.32 times the cation's usual distance to its three nearest anions, and their means are over the cations. The mean bond length averages each kind of bond's median. The formation energy is from the elements' crystals and molecules, whose runs had their own cutoff and k-meshes, with no correction. The electrons' responses are plain r²SCAN's. The spectrum is of independent electrons on a finer mesh, with the empty bands raised by HSE06's shift. Tauc's line is fitted where α is 30,000 to 200,000 per cm, and no gap is given where it ends well below the cells' lowest transitions. The index is at 633 nm, from ε∞ in a finite field, with that spectrum's dispersion.", "check_against_measurements": {"summary": "Against measurements on dense films and bulk glasses of oxides and oxynitrides, this method's mean error, and its root-mean-square error in a change, were: density 1% low and 5% (45 cases); Young's modulus 18% low and 21% (29 cases); index 1% high and 3% (34 cases); dielectric constant κ 3% low and 37% (76 cases); Tauc gap 13% low and 23% (31 cases, and 1 with no value). Over amorphous materials of all sorts, they were 1% high and 2% for 50 bond lengths, and 1% high and 13% for 53 coordination numbers. No formation energy or thermal conductivity was compared.", "properties": {"density": {"bar": "met", "least_change_taken_as_resolved": "12%"}, "Young's modulus": {"bar": "missed, with an error in a change of 21% (23% among films), against a bar of 11% and 64% for predicting no change", "least_change_taken_as_resolved": "26%"}, "refractive index": {"bar": "missed, with an error in a change of 4.1% among films, against a bar of 3.5% and 19% for predicting no change", "least_change_taken_as_resolved": "7%"}, "dielectric constant κ": {"bar": "missed, with an error in a change of 37% (45% among films), against a bar of 15% and 90% for predicting no change", "least_change_taken_as_resolved": "57%"}, "Tauc gap": {"bar": "missed, with an error in a change of 23%, against a bar of 9% and 39% for predicting no change", "least_change_taken_as_resolved": "26%"}, "mean bond length": {"bar": "missed, with an error in a change of 2.7% among films, against a bar of 2% and 22% for predicting no change", "least_change_taken_as_resolved": "4%"}, "mean coordination number": {"bar": "missed, with an error in a change of 13% (15% among films), against a bar of 10% and 69% for predicting no change", "least_change_taken_as_resolved": "17%"}}}, "known_limit": "In the comparison with measurements, five of nine films with much La or Zr had a calculated κ of 1.6 to 1.8 times the measured one, though two of LaLuO₃ had a third too little. So a rise in κ that comes from adding either may not be real.", "atoms_in_the_cell": {"Hf": 13, "O": 68, "Zr": 21}, "density_g_per_cm3": 7.163, "youngs_modulus_gpa": 140.729, "mean_coordination": 6.618, "mean_bond_length_angstrom": 2.121, "formation_energy_ev_per_atom": -3.687, "static_dielectric_constant": 22.422, "refractive_index": 2.178, "tauc_gap_ev": 5.117, "bulk_modulus_gpa": 126.099, "shear_modulus_gpa": 53.55, "electronic_dielectric_constant": 4.59, "hse06_gap_between_levels_at_gamma_ev": 5.106, "failures": [], "structure_from_the_learned_potential": {"cubic_cell_side_angstrom": 10.751, "positions_angstrom": {"Hf": [[9.584, 4.429, 3.253], [9.022, 4.239, 8.836], [5.552, 2.935, 4.335], [5.392, 2.99, 7.978], [8.864, 1.14, 3.611], [3.442, 2.668, 0.933], [2.272, 8.267, 5.911], [2.488, 4.568, 8.29], [1.904, 3.221, 3.722], [9.299, 6.564, 0.574], [6.855, 2.669, 1.011], [5.995, 5.727, 9.845], [5.29, 0.572, 10.05]], "O": [[1.238, 9.586, 1.743], [3.936, 0.42, 8.492], [5.229, 2.572, 2.314], [1.065, 7.133, 4.72], [8.343, 2.705, 10.32], [6.309, 9.459, 7.377], [8.326, 8.389, 0.665], [0.344, 3.479, 2.062], [2.377, 1.693, 2.452], [6.655, 9.734, 4.904], [4.233, 7.523, 5.301], [1.352, 1.896, 5.205], [6.57, 6.495, 6.36], [9.244, 5.804, 4.802], [0.018, 7.9, 0.088], [6.201, 4.586, 0.836], [0.629, 4.556, 4.502], [8.019, 6.26, 9.715], [6.854, 0.663, 0.546], [4.544, 4.995, 8.424], [5.124, 2.637, 10.205], [3.698, 0.617, 0.539], [4.836, 9.607, 2.338], [10.277, 0.838, 2.196], [5.824, 7.012, 0.836], [5.771, 7.358, 8.703], [3.423, 2.882, 7.545], [8.722, 3.402, 6.932], [0.033, 5.973, 2.09], [2.419, 6.823, 1.411], [0.534, 7.662, 7.213], [2.681, 3.894, 10.275], [9.299, 10.382, 4.877], [2.588, 5.57, 6.46], [9.956, 8.301, 2.942], [5.864, 3.973, 6.199], [3.596, 2.991, 4.819], [7.294, 4.3, 3.97], [9.67, 2.676, 4.599], [6.643, 7.743, 3.217], [1.148, 9.897, 5.876], [5.535, 9.376, 10.185], [1.649, 6.013, 9.495], [5.292, 1.553, 6.304], [4.946, 5.156, 4.003], [0.511, 9.871, 8.666], [2.711, 8.839, 3.748], [0.548, 4.197, 7.394], [10.195, 4.76, 10.506], [2.776, 9.271, 9.776], [6.943, 4.243, 8.695], [10.09, 2.33, 8.804], [3.016, 7.753, 7.787], [6.687, 1.256, 8.438], [1.46, 1.267, 7.562], [7.064, 1.547, 4.513], [8.294, 5.719, 2.109], [8.762, 8.243, 6.109], [2.842, 4.215, 2.116], [8.065, 10.081, 2.555], [9.102, 5.895, 7.428], [3.775, 9.802, 6.326], [3.843, 0.372, 4.221], [8.516, 2.773, 2.159], [9.733, 0.313, 10.614], [9.087, 0.745, 7.037], [1.39, 1.75, 10.724], [8.688, 9.382, 8.502]], "Zr": [[4.476, 8.988, 8.282], [8.654, 0.848, 9.065], [0.166, 5.859, 6.08], [7.64, 7.773, 7.852], [8.336, 8.635, 4.118], [10.277, 2.256, 0.638], [1.522, 5.206, 0.77], [2.938, 10.534, 2.395], [4.577, 5.701, 5.949], [6.963, 0.387, 6.326], [9.89, 9.684, 1.351], [1.236, 7.71, 2.734], [1.344, 8.009, 9.208], [10.607, 2.358, 6.615], [3.092, 1.166, 6.141], [4.792, 9.269, 4.392], [7.772, 4.924, 5.96], [1.946, 0.41, 9.323], [10.176, 9.594, 6.805], [6.45, 8.947, 1.241], [6.282, 5.807, 2.553]]}}, "structure_relaxed_by_dft": {"cubic_cell_side_angstrom": 10.727, "positions_angstrom": {"Hf": [[9.553, 4.42, 3.258], [8.982, 4.235, 8.832], [5.525, 2.897, 4.328], [5.363, 2.977, 7.949], [8.87, 1.135, 3.592], [3.447, 2.672, 0.932], [2.284, 8.225, 5.895], [2.469, 4.565, 8.273], [1.88, 3.203, 3.716], [9.281, 6.55, 0.596], [6.832, 2.648, 1.007], [5.978, 5.71, 9.831], [5.275, 0.567, 9.995]], "O": [[1.237, 9.572, 1.731], [3.925, 0.427, 8.445], [5.215, 2.528, 2.302], [1.042, 7.134, 4.704], [8.283, 2.714, 10.277], [6.317, 9.432, 7.348], [8.309, 8.368, 0.663], [0.342, 3.475, 2.079], [2.383, 1.691, 2.445], [6.651, 9.713, 4.887], [4.215, 7.48, 5.265], [1.333, 1.874, 5.187], [6.544, 6.482, 6.328], [9.202, 5.802, 4.788], [0.022, 7.885, 0.104], [6.168, 4.561, 0.842], [0.623, 4.552, 4.509], [8.008, 6.205, 9.723], [6.859, 0.638, 0.51], [4.52, 4.999, 8.368], [5.126, 2.625, 10.181], [3.668, 0.622, 0.499], [4.839, 9.61, 2.323], [10.282, 0.846, 2.192], [5.817, 6.998, 0.826], [5.776, 7.335, 8.683], [3.393, 2.875, 7.53], [8.7, 3.392, 6.934], [0.037, 5.964, 2.099], [2.421, 6.819, 1.39], [0.537, 7.651, 7.203], [2.729, 3.921, 10.249], [9.288, 10.368, 4.886], [2.55, 5.579, 6.442], [9.927, 8.282, 2.926], [5.844, 3.95, 6.176], [3.569, 2.98, 4.82], [7.262, 4.274, 3.96], [9.641, 2.687, 4.59], [6.617, 7.729, 3.215], [1.195, 9.89, 5.893], [5.515, 9.347, 10.154], [1.6, 5.987, 9.475], [5.273, 1.547, 6.274], [4.921, 5.113, 3.993], [0.516, 9.851, 8.674], [2.708, 8.824, 3.737], [0.528, 4.199, 7.397], [10.164, 4.715, 10.521], [2.783, 9.25, 9.76], [6.905, 4.245, 8.645], [10.064, 2.341, 8.827], [3.024, 7.709, 7.78], [6.658, 1.251, 8.403], [1.437, 1.272, 7.564], [7.064, 1.541, 4.505], [8.269, 5.69, 2.11], [8.778, 8.217, 6.095], [2.832, 4.208, 2.115], [8.059, 10.081, 2.55], [9.049, 5.894, 7.416], [3.802, 9.748, 6.3], [3.85, 0.375, 4.207], [8.496, 2.755, 2.144], [9.741, 0.337, 10.587], [9.084, 0.754, 7.041], [1.404, 1.807, 10.701], [8.679, 9.357, 8.492]], "Zr": [[4.485, 8.948, 8.253], [8.622, 0.849, 9.063], [0.147, 5.863, 6.066], [7.644, 7.75, 7.829], [8.314, 8.618, 4.119], [10.256, 2.292, 0.612], [1.523, 5.191, 0.769], [2.941, 10.515, 2.38], [4.553, 5.671, 5.946], [6.968, 0.394, 6.301], [9.879, 9.68, 1.341], [1.229, 7.696, 2.722], [1.35, 7.992, 9.199], [10.588, 2.366, 6.616], [3.076, 1.136, 6.124], [4.789, 9.226, 4.372], [7.738, 4.905, 5.95], [1.95, 0.422, 9.327], [10.181, 9.584, 6.798], [6.439, 8.946, 1.223], [6.255, 5.792, 2.557]]}}, "run_times": ["melt and quench on the learned potential PET-MAD-S 1.6 (with VASP's single points, to correct its pressure), 4 runs (99 to 102 atoms): 6,237 to 11,161 s each on 4 vCPUs (AMD EPYC, Intel Xeon).", "r²SCAN+rVV10 relaxation in VASP, 6 runs (99 to 102 atoms): 459 to 1,615 s each on 16 vCPUs (AMD EPYC, Intel Xeon).", "r²SCAN response to a field in VASP, 4 runs (102 atoms): 1,077 to 2,517 s each on 16 vCPUs (AMD EPYC, Intel Xeon).", "r²SCAN+rVV10 force constants in VASP, 4 runs (102 atoms): 549 to 969 s each on 16 vCPUs (AMD EPYC, Intel Xeon).", "r²SCAN+rVV10 elastic constants in VASP, 5 runs (102 atoms): 878 to 1,934 s each on 16 vCPUs (AMD EPYC, Intel Xeon).", "HSE06 levels in VASP, 4 runs (102 atoms): 212 to 338 s each on 16 vCPUs (AMD EPYC, Intel Xeon).", "r²SCAN optical spectrum in VASP, 4 runs (102 atoms): 559 to 1,111 s each on 16 vCPUs (AMD EPYC, Intel Xeon).", "melt and quench on the learned potential PET-MAD-S 1.6, 2 runs (102 atoms): 3,990 to 4,422 s each on 4 vCPUs (Intel Xeon).", "r²SCAN+rVV10 elastic constants in VASP, with no result: 866 s on 16 vCPUs (Intel Xeon)."]}